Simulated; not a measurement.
{"formula": "BaLa5P6", "space_group": "C2/m", "property": "optical response and colour of a metal", "method": {"name": "r²SCAN+rVV10", "program": "dft", "known_error": "In our tests on 21 metals, its reflectance near 633 nm missed the measured one by 4 percentage points in the median, but by 19 to 28 in copper, TiN and AuAl₂, and in an earlier test by 38 in VN."}, "notes": ["The spectrum is that of independent particles, without local fields or spin–orbit coupling. The free electrons' damping isn't calculated, but taken as 0.1 eV. The transitions between bands are smeared by 0.1 eV, and their lifetimes, which would smooth peaks and dips, are left out.", "A reflectance is a flat surface's at normal incidence, and the colour is that of its mirror reflection in daylight. They and ε are means over polarisations. The film is free-standing and has that mean ε, and the sunlight is AM1.5G. The sphere is far smaller than the wavelength, and a value for a range is a mean over photon energy. The dip is the lowest clear local minimum from 390 to 750 nm, and its place is only rough.", "r²SCAN+rVV10 misplaces the f levels of La, so the transitions from or to them are unreliable.", "The lowest plasmon is taken as the first energy at which ε₁ rises through zero with an ε₂ under 2, or under 5 if that zero is sharp. The strongest peak of energy loss can lie far higher. Over 8 eV ε₁ often grazes zero, so the plasmon can be many eV wide, and another zero could have counted. Its energy hasn't been tested against measurement."], "structure": {"cell": {"a": 7.503, "b": 13.001, "c": 7.487, "beta": 109.55}, "sites": [["Ba", "2a", 0, 0, 0], ["La", "2d", 0, 0.5, 0.5], ["La", "4g", 0, 0.3325, 0], ["La", "4h", 0, 0.1649, 0.5], ["P", "4i", 0.2625, 0, 0.7417], ["P", "8j", 0.2394, 0.3256, 0.7426]], "relaxed_in": "r²SCAN+rVV10", "starting_structure": "a guess, made by putting other elements into a known structure and scaling its cell"}, "values": {"unscreened_plasma_energy_of_free_electrons_eV": 2.44, "least_unscreened_plasma_energy_over_polarisations_eV": 2.32, "polarisation_of_plasmon_and_onset": "none, as they are those of the mean ε", "lowest_plasmon_eV": 11.35, "interband_onset_eV": null, "reflectance_percent": {"450 nm": 26, "550 nm": 27, "633 nm": 27, "650 nm": 28}, "permittivity_at_633_nm": {"ε1": 5.6, "ε2": 6.0}, "dip_in_reflectance": {"wavelength_nm": 420, "reflectance_percent": 26}, "interband_ε2": {"0.5 eV": 5.9, "0.75 eV": 4.4, "1 eV": 6.3, "1.25 eV": 7.0, "1.5 eV": 6.8, "2 eV": 5.9, "3 eV": 5.2, "5 eV": 6.8}, "colour_CIELAB": {"L*": 59, "a*": 0, "b*": 1, "C*": 1}, "sunlight_absorbed_by_an_opaque_piece_percent": 69, "daylight_through_a_10_nm_film_percent": 55, "width_of_hyperbolic_range_eV": 0.0, "absorption_of_a_small_sphere_in_water_um2_per_um3": {"400 to 700 nm": 12, "700 to 1350 nm": 7.9}, "mean_interband_ε2_from_800_to_2500_nm": 5.9}, "ground_state": {"method": "r²SCAN+rVV10", "program": "dft", "energy_above_hull_meV_per_atom": 86, "magnetic_order": "none"}, "notes_on_the_results": {"notes": ["The free electrons' plasma energy is 2.44 eV (2.5 at 29° from c, 2.5 at 49° from a and 2.3 along b). The mean ε₁ first rises through zero at 0.77 eV, but with an ε₂ of 5.8 that is too damped to count as a plasmon. The lowest zero that is sharp, or has little loss, is the plasmon at 11.35 eV.", "Up to 8 eV, the mean ε₂ of the transitions between bands has local peaks of 7.0 at 1.3 eV and 8.8 at 4.1 eV. It is already over 1 at 0.3 eV, the lowest energy that is looked at, so no onset is given. A clear window, in which it stays under 1 just above the plasmon, is looked for only where the plasmon lies under 5 eV.", "Between 0.5 and 5 eV, a small sphere of it in water absorbs with its most prominent peak at 0.71 eV, where its cross-section for each volume is 13 μm² per μm³ and ε is −3.4 + 5.8i for the polarisation that absorbs most. By 5 eV that cross-section has risen further, to 43. The sphere's plasmon needs ε₁ near −3.5 and a small ε₂.", "From 6.50 eV to 6.60 eV, ε₁ is negative for one polarisation and positive for another. But to count as hyperbolic it has to be larger in size than ε₂ in both, and no such range is 0.05 eV wide. Within that stretch it comes nearest at 6.58 eV, where ε is −0.19 + 7.5i at 37° from c and 0.19 + 7.9i at 17° from a."]}, "run_times": {"this_property": ["r²SCAN+rVV10 single point with independent-particle optics (12 atoms, 192 k-points, 48-point k-mesh for the optics, 207 bands, k·p interpolation between the k-points): 64 s on 16 vCPUs (AMD EPYC)."]}}